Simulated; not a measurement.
{"material": "amorphous SiO₂/largely crystalline HfO₂ with an oxide layer of 50% Mg and 50% Sm", "family": "dipole layers between amorphous silica and largely crystalline hafnia", "design": {"dopant": "Mg", "codopant": "Sm", "share": 50}, "added_cations_1e14_per_cm2": {"Mg": 3.63, "Sm": 3.63}, "method": "Learned potentials made this structure. NEP89 quenched the two films, and PET-MAD relaxed them, and then, with every mass set to 25 u, melted the middle of the stack at 5000 K, held it at 3200 K for 4.5 ps, cooled it to 1400 K in 9 ps and then to 100 K, and relaxed it. r²SCAN in our DFT code at 500 eV (PAW, Γ point, dipole correction) then relaxed it for up to 12 steps, towards 0.12 eV/Å. Atoms tagged 0 stayed where the potentials put them, and those tagged 2 moved as one body. The undoped stacks' and crystalline oxides' values were calculated beforehand in our DFT code, with the same PAW files. A threshold shift is the vacuum step of a blank, which is the same stack with a layer of HfO₂, less this stack's. The learned potential is poor for open 4f shells, so it melted Y in place of Sm, and only the DFT relaxation tells the two apart. There Sm is trivalent, with its 4f electrons held in the core, so their levels are left out of the gap.", "check_against_measurements": "This method missed its check: for six elements, differences between mean shifts were 0.32 V off, where 0.25 was allowed and predicting no change gives 0.44. That supports a large change's direction, and not its size. The other quantities are unchecked. No measured shift was compared for Sm.", "limits": "There is no silicon channel, gate metal or fixed charge, and the layer was put at the interface by hand. The potentials have no explicit long-range electrostatics. PET-MAD's energies favour large dipoles more than r²SCAN's do, so it probably exaggerates differences between layers. The slab's free faces can set its gap. The melt's height is fixed by an assumed volume for each oxide, which the added thickness mostly repeats.", "note": "This is one small glass. Its step scatters from glass to glass by 0.6 to 1.2 V, depending on the layer, so only the mean of many is a prediction. A state's shares are as our DFT code divides it among the atoms, and another division would give other shares.", "caution": "Some of these results are doubtful; see the notes after them.", "zero_of_the_shifts": "The blank only adds HfO₂ to HfO₂, which should shift nothing, yet its vacuum step lies 0.26 ± 0.05 V from that of the stack with no layer, for an unknown cause. So the zero of these shifts is unsure by about that much, and those from the blank were mostly more negative than the measured ones.", "threshold_shift_of_all_cells_V": {"mean": -0.436, "standard_error": 0.072, "cells": 128, "mean_from_the_stack_with_no_layer": -0.172}, "r2SCAN": {"vacuum_step_hafnia_less_silica_eV": -0.46, "slab_gap_eV": 4.328, "highest_filled_state_shares": {"O": 0.95, "Si": 0.0, "Hf": 0.05, "Sm": 0.0, "Mg": 0.0}, "lowest_empty_state_shares": {"O": 0.67, "Si": 0.2, "Hf": 0.05, "Sm": 0.05, "Mg": 0.04}, "threshold_shift_V": -0.539, "largest_force_left_eV_per_angstrom": 0.107, "dopants": {"Mg": {"effective_coordination_number": 4.12, "oxygen_bond_angstrom": 2.009, "share_of_its_oxygens_on_Si": 0.73, "share_of_its_oxygens_on_Hf": 0.33}, "Sm": {"effective_coordination_number": 6.04, "oxygen_bond_angstrom": 2.374, "share_of_its_oxygens_on_Si": 0.56, "share_of_its_oxygens_on_Hf": 0.6}}, "Si_O_Si_bridges": 40, "oxygens_on_one_Si": 16, "O_O_bonds": 0}, "structure_from_the_learned_potentials": {"cell_angstrom": [10.5, 10.5, 29.0], "elements": "O O Si Si Si Si O Si O O O Si O O O O O O O O Si Si Si Si O O O O O O O Si O O O O O O Si O Si O O O Si Si Si Si O O Si Si Si O O O Si O O O O O O Si Si Si O O O O O O Hf O O O Hf O Hf O O Hf Hf O Hf O O O O Hf O Hf Hf O O O O O O O O O O O O O O O O Hf O O Hf Hf O Hf O O O O Hf Hf Hf O Hf Hf Hf Hf O O O O O O Hf O O O O Hf Hf O O Hf O O Sm Mg O Mg Mg Mg O Sm O Sm O O O O O Sm", "tags": "010000111110011101010010010000100010011011011011111011111011000100110000112111222221222122211122112221212111111212222112121212211211222112112121111111111111111111", "positions_angstrom": [[1.488, 1.186, 7.21], [3.434, 0.87, 10.635], [5.208, 3.607, 6.554], [2.001, 6.512, 8.775], [0.108, 1.765, 7.904], [2.524, 10.424, 6.984], [8.901, 5.377, 11.92], [6.879, 3.148, 15.185], [9.282, 8.125, 19.188], [5.679, 6.87, 15.793], [3.849, 4.512, 12.851], [10.142, 4.735, 8.204], [2.964, 9.984, 8.502], [7.791, 0.654, 10.433], [5.391, 9.681, 10.143], [8.843, 2.915, 11.439], [0.076, 7.246, 5.41], [7.709, 7.461, 13.586], [6.92, 10.474, 6.422], [6.706, 1.746, 14.438], [5.449, 0.636, 6.756], [6.545, 5.991, 6.695], [2.251, 4.022, 12.684], [3.738, 6.014, 6.419], [5.057, 3.62, 8.17], [6.789, 4.17, 10.322], [7.717, 6.801, 5.939], [5.443, 2.107, 6.077], [2.614, 6.814, 5.586], [1.752, 9.341, 6.052], [2.022, 7.272, 10.158], [5.653, 4.68, 9.233], [9.348, 0.839, 7.395], [1.266, 7.563, 7.778], [7.362, 8.542, 11.206], [9.539, 5.99, 7.383], [3.376, 6.123, 8.004], [5.427, 8.817, 13.155], [8.348, 4.379, 10.78], [9.103, 8.836, 6.525], [8.766, 8.955, 17.869], [10.31, 1.678, 9.527], [10.342, 3.314, 7.424], [10.447, 1.19, 14.461], [4.508, 5.686, 11.864], [9.23, 7.217, 6.339], [2.945, 0.968, 12.224], [6.553, 7.868, 12.536], [4.501, 5.185, 10.303], [9.112, 4.492, 9.385], [9.189, 1.451, 10.724], [4.172, 0.146, 9.381], [1.896, 6.655, 11.637], [5.921, 6.36, 12.182], [1.716, 5.034, 11.516], [9.857, 9.283, 13.631], [0.129, 0.117, 13.212], [7.96, 9.428, 8.619], [9.949, 0.692, 11.883], [4.012, 0.584, 13.32], [6.523, 4.466, 6.128], [3.907, 4.44, 5.991], [3.986, 0.092, 6.236], [7.068, 9.697, 10.048], [1.427, 7.761, 6.162], [8.323, 10.082, 7.193], [1.052, 4.162, 13.813], [2.286, 2.458, 12.309], [5.176, 6.732, 6.228], [1.083, 5.178, 8.814], [6.45, 5.825, 8.346], [5.37, 0.556, 8.375], [5.734, 8.62, 16.92], [7.891, 5.282, 17.682], [7.762, 4.19, 21.768], [1.497, 8.466, 18.554], [7.727, 1.224, 19.496], [9.541, 0.466, 19.951], [7.763, 7.97, 23.147], [0.768, 6.724, 21.565], [4.263, 4.195, 21.777], [6.013, 5.306, 22.051], [4.261, 7.973, 23.152], [7.794, 10.263, 18.077], [6.013, 0.062, 22.059], [0.763, 4.194, 21.777], [9.512, 1.424, 23.539], [5.977, 7.71, 18.98], [2.512, 1.429, 23.547], [4.262, 2.725, 23.171], [6.013, 1.426, 23.537], [0.745, 6.85, 19.364], [9.74, 3.968, 18.14], [0.803, 3.23, 19.139], [2.513, 9.122, 23.584], [2.512, 3.874, 23.59], [5.562, 2.224, 18.707], [4.449, 9.87, 18.1], [9.509, 3.87, 23.589], [0.765, 9.448, 21.767], [4.255, 1.476, 21.584], [8.073, 3.135, 19.122], [2.511, 6.679, 23.53], [3.762, 7.26, 17.535], [7.761, 1.472, 21.582], [0.48, 5.831, 17.631], [10.237, 3.895, 16.139], [6.166, 5.294, 19.868], [2.061, 0.826, 17.51], [4.087, 5.606, 16.182], [10.002, 1.758, 17.542], [4.251, 6.724, 21.566], [7.73, 6.638, 19.265], [0.764, 7.972, 23.152], [6.015, 9.118, 23.579], [2.513, 0.068, 22.064], [7.763, 9.444, 21.76], [4.549, 4.876, 18.039], [7.802, 7.771, 17.246], [4.261, 9.449, 21.767], [4.379, 6.434, 19.321], [0.762, 2.725, 23.171], [4.364, 0.822, 19.403], [9.514, 6.674, 23.519], [2.627, 9.355, 17.167], [9.513, 5.305, 22.051], [2.512, 5.312, 22.056], [6.364, 3.892, 18.022], [6.088, 0.121, 20.057], [6.016, 3.871, 23.59], [7.509, 2.679, 16.649], [2.478, 0.409, 19.99], [6.011, 6.677, 23.517], [0.764, 1.476, 21.584], [7.762, 2.723, 23.167], [2.476, 5.903, 19.882], [6.822, 9.802, 15.717], [9.511, 9.115, 23.577], [9.518, 5.527, 19.832], [1.0, 5.449, 15.658], [9.514, 0.062, 22.06], [2.662, 6.555, 15.068], [7.761, 6.718, 21.563], [0.768, 1.293, 19.224], [9.764, 9.471, 16.743], [9.95, 6.614, 14.916], [7.749, 6.226, 15.432], [9.503, 3.978, 13.269], [1.702, 9.169, 15.434], [9.522, 7.317, 12.888], [5.606, 0.01, 14.307], [10.454, 8.488, 15.27], [7.908, 4.164, 14.429], [1.197, 2.239, 16.02], [1.716, 10.406, 12.686], [3.171, 8.616, 13.892], [4.226, 9.292, 15.672], [2.544, 4.135, 16.126], [0.948, 7.421, 12.611], [3.444, 6.917, 12.166], [5.707, 4.132, 15.85], [8.461, 0.723, 15.946]]}, "structure_after_r2SCAN": {"cell_angstrom": [10.5, 10.5, 29.0], "elements": "O O Si Si Si Si O Si O O O Si O O O O O O O O Si Si Si Si O O O O O O O Si O O O O O O Si O Si O O O Si Si Si Si O O Si Si Si O O O Si O O O O O O Si Si Si O O O O O O Hf O O O Hf O Hf O O Hf Hf O Hf O O O O Hf O Hf Hf O O O O O O O O O O O O O O O O Hf O O Hf Hf O Hf O O O O Hf Hf Hf O Hf Hf Hf Hf O O O O O O Hf O O O O Hf Hf O O Hf O O Sm Mg O Mg Mg Mg O Sm O Sm O O O O O Sm", "tags": "010000111110011101010010010000100010011011011011111011111011000100110000112111222221222122211122112221212111111212222112121212211211222112112121111111111111111111", "positions_angstrom": [[1.488, 1.186, 7.21], [3.503, 0.952, 10.594], [5.208, 3.607, 6.554], [2.001, 6.512, 8.775], [0.108, 1.765, 7.904], [2.524, 10.424, 6.984], [9.043, 5.277, 11.911], [7.074, 3.06, 15.065], [9.596, 8.018, 19.115], [5.923, 6.86, 15.672], [4.016, 4.588, 12.866], [10.142, 4.735, 8.204], [2.964, 9.984, 8.502], [7.722, 0.693, 10.356], [5.372, 9.655, 10.126], [8.877, 2.838, 11.402], [0.076, 7.246, 5.41], [7.928, 7.462, 13.475], [6.92, 10.474, 6.422], [6.783, 1.696, 14.302], [5.449, 0.636, 6.756], [6.545, 5.991, 6.695], [2.436, 4.085, 12.66], [3.738, 6.014, 6.419], [5.057, 3.62, 8.17], [6.809, 4.162, 10.319], [7.717, 6.801, 5.939], [5.443, 2.107, 6.077], [2.614, 6.814, 5.586], [1.752, 9.341, 6.052], [2.052, 7.312, 10.131], [5.653, 4.68, 9.233], [9.348, 0.839, 7.395], [1.266, 7.563, 7.778], [7.436, 8.545, 11.113], [9.539, 5.99, 7.383], [3.376, 6.123, 8.004], [5.629, 8.826, 13.094], [8.385, 4.33, 10.788], [9.103, 8.836, 6.525], [9.076, 8.849, 17.802], [10.323, 1.665, 9.513], [10.342, 3.314, 7.424], [10.559, 1.397, 14.154], [4.66, 5.724, 11.838], [9.23, 7.217, 6.339], [3.052, 1.012, 12.182], [6.74, 7.866, 12.477], [4.534, 5.209, 10.293], [9.105, 4.464, 9.367], [9.166, 1.389, 10.665], [4.172, 0.146, 9.381], [2.056, 6.695, 11.61], [6.087, 6.361, 12.128], [1.905, 5.078, 11.475], [10.051, 9.348, 13.711], [0.218, 0.159, 13.078], [7.96, 9.428, 8.619], [9.889, 0.475, 11.736], [4.103, 0.546, 13.268], [6.523, 4.466, 6.128], [3.907, 4.44, 5.991], [3.986, 0.092, 6.236], [7.051, 9.704, 10.015], [1.427, 7.761, 6.162], [8.323, 10.082, 7.193], [1.228, 4.215, 13.744], [2.482, 2.524, 12.304], [5.176, 6.732, 6.228], [1.083, 5.178, 8.814], [6.45, 5.825, 8.346], [5.37, 0.556, 8.375], [6.038, 8.567, 16.862], [8.21, 5.184, 17.606], [8.109, 4.09, 21.666], [1.791, 8.37, 18.42], [8.088, 1.109, 19.4], [9.885, 0.351, 19.846], [8.11, 7.871, 23.045], [1.115, 6.625, 21.463], [4.61, 4.096, 21.675], [6.36, 5.207, 21.949], [4.608, 7.874, 23.05], [8.085, 10.143, 17.989], [6.36, -0.037, 21.957], [1.11, 4.095, 21.675], [9.859, 1.325, 23.437], [6.31, 7.629, 18.918], [2.859, 1.33, 23.445], [4.609, 2.626, 23.069], [6.36, 1.327, 23.435], [1.067, 6.768, 19.28], [10.056, 3.87, 18.074], [1.124, 3.151, 19.066], [2.86, 9.022, 23.482], [2.86, 3.775, 23.488], [5.75, 2.207, 18.581], [4.777, 9.81, 18.028], [9.856, 3.771, 23.487], [1.112, 9.349, 21.665], [4.602, 1.377, 21.482], [8.362, 3.018, 18.988], [2.858, 6.58, 23.428], [4.088, 7.254, 17.474], [8.108, 1.373, 21.48], [0.777, 5.74, 17.566], [10.526, 3.814, 16.077], [6.482, 5.196, 19.767], [2.458, 0.818, 17.498], [4.343, 5.63, 16.096], [10.326, 1.66, 17.458], [4.598, 6.625, 21.464], [8.052, 6.534, 19.186], [1.112, 7.872, 23.05], [6.362, 9.018, 23.477], [2.86, -0.032, 21.962], [8.11, 9.345, 21.658], [4.864, 4.862, 17.904], [8.096, 7.686, 17.171], [4.608, 9.35, 21.665], [4.71, 6.373, 19.235], [1.11, 2.626, 23.069], [4.671, 0.767, 19.321], [9.861, 6.575, 23.417], [2.955, 9.336, 17.105], [9.86, 5.206, 21.949], [2.859, 5.212, 21.954], [6.649, 3.809, 17.918], [6.418, 0.092, 19.951], [6.363, 3.772, 23.488], [7.696, 2.566, 16.525], [2.801, 0.284, 19.909], [6.358, 6.578, 23.415], [1.111, 1.377, 21.482], [8.11, 2.624, 23.065], [2.808, 5.828, 19.775], [7.066, 9.731, 15.61], [9.858, 9.016, 23.475], [9.846, 5.417, 19.745], [1.234, 5.406, 15.602], [9.861, -0.038, 21.958], [2.827, 6.648, 15.111], [8.108, 6.619, 21.461], [1.111, 1.216, 19.143], [10.088, 9.368, 16.701], [10.237, 6.624, 14.854], [7.996, 6.089, 15.342], [9.736, 3.758, 13.184], [1.955, 9.493, 15.373], [9.749, 7.3, 12.914], [5.779, -0.025, 14.275], [10.846, 8.467, 15.229], [8.181, 3.987, 14.319], [1.56, 2.131, 15.868], [1.783, 10.489, 12.525], [3.358, 8.692, 13.782], [4.498, 9.267, 15.618], [2.848, 4.121, 15.947], [1.155, 7.482, 12.614], [3.615, 6.969, 12.07], [5.995, 4.153, 15.706], [8.761, 0.624, 15.777]]}, "notes_on_the_results": {"known_limit": "Where our DFT code holds a lanthanide's 4f shell in the core, it uses pslibrary's PAW files with an added f projector. That projector was set by agreement with VASP, so a repeat in VASP isn't wholly independent. "}, "run_times": ["melt and quench of 2 cells with the learned potential PET-MAD, 64 runs (162 atoms): 2,073 to 5,385 s each on 4 vCPUs (AMD EPYC, Intel Xeon).", "r²SCAN relaxation in our DFT code, 128 runs (162 atoms): 126 to 837 s each on 16 vCPUs (AMD EPYC, Intel Xeon).", "HSE06 single point in our DFT code, 4 runs (162 atoms): 454 to 574 s each on 16 vCPUs (AMD EPYC)."]}